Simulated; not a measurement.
{"formula": "ZrAl8C7", "space_group": "R-3m", "property": "band gap", "method": {"name": "HSE06, without phonons or spin–orbit coupling, but for the values that name the coupling", "program": "dft"}, "notes": ["The change that spin–orbit coupling makes to the gap is from HSE06 made self-consistent with it.", "Coordinates of k are in the reciprocal axes of the conventional cell."], "caution": "The crystal's structure or ground state is in some doubt; see the notes after the results.", "structure": {"cell": {"a": 3.343, "c": 57.824}, "sites": [["Zr", "3a", 0, 0, 0], ["Al", "6c", 0, 0, 0.1839], ["Al", "6c", 0, 0, 0.2544], ["Al", "6c", 0, 0, 0.3733], ["Al", "6c", 0, 0, 0.4438], ["C", "3b", 0, 0, 0.5], ["C", "6c", 0, 0, 0.217], ["C", "6c", 0, 0, 0.3095], ["C", "6c", 0, 0, 0.4066]], "relaxed_in": "r²SCAN", "starting_structure": "a calculated one from the Materials Cloud three-dimensional crystals database, as copied in the data set Massive Atomic Diversity"}, "values": {"band_gap_eV": 0.3, "gap_type": "indirect", "valence_top_at": "Γ", "conduction_bottom_at": "zone-boundary point k = (0, 0.5, 1)", "least_direct_gap_eV": 1.04, "least_direct_gap_at": "zone-boundary point k = (0, 0.5, 1)", "band_gap_with_spin_orbit_eV": 0.3, "least_direct_gap_with_spin_orbit_eV": 1.04}, "ground_state": {"method": "r²SCAN", "program": "dft", "energy_above_hull_meV_per_atom": 11, "band_gap_eV": 0.0, "magnetic_order": "none"}, "notes_on_the_results": {"notes": ["The remaining notes are on the crystal's structure and ground state.", "The ground state's bands, in r²SCAN, touch or overlap only slightly, and that functional can close a real gap."], "on_the_method": {"known_error": "In our tests on 27 semiconductors to which it gave under 1 eV, HSE06 missed the measured gap by 0.2 eV on average."}}, "run_times": {"this_property": ["HSE06 single point (16 atoms, 100 k-points): 9.4 min on 16 vCPUs (AMD EPYC).", "r²SCAN+SOC single point with band energies (16 atoms, 196 k-points, with a search for the band edges): 68 s on 16 vCPUs (AMD EPYC).", "HSE06+SOC single point (16 atoms, 100 k-points): 44 min on 16 vCPUs (AMD EPYC).", "Together these used 15 vCPU-hours."]}}